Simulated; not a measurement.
{"formula": "CeRu4B4", "space_group": "I4_1/acd", "property": "electric field gradients and quadrupole couplings", "method": {"name": "r²SCAN", "program": "dft", "known_error": "In our tests on 74 crystals, 83 quadrupole couplings of various elements lay typically 10% from the measured ones, and within 25% four times in five, though small ones can be far off."}, "notes": ["The gradients are for atoms at rest. Vzz is the tensor's principal value of largest size. A coupling is the size of eQVzz/h, for the isotope's tabulated quadrupole moment Q (Stone, IAEA, INDC(NDS)-0833, 2021).", "Spin–orbit coupling is left out, which can move the gradients at and beside Ce. In our tests it moved some heavy elements' by next to nothing, and Bi's in Bi₂Se₃ by over half.", "The remaining notes are on the crystal's structure and ground state.", "r²SCAN leaves the 4f electron of trivalent Ce at the Fermi level, which can make an insulator a metal. A partly filled 4f shell has several states in r²SCAN, and a calculation can end in one that is up to 0.1 eV per atom above the lowest."], "caution": "Some of these results are doubtful; see the notes after them.", "values": {"sites": {"Ce": {"Vzz_1e21_V_per_m2": null}, "Ru": {"Vzz_1e21_V_per_m2": -5.05, "asymmetry": 0.84, "isotope": "101Ru", "quadrupole_coupling_size_MHz": 56.1, "highest_NQR_line_MHz": 15.2}, "B": {"Vzz_1e21_V_per_m2": 0.41, "asymmetry": 0.61, "Vzz_axis": "at 68° to its shortest bond (to B)", "isotope": "11B", "quadrupole_coupling_size_MHz": 0.403, "highest_NQR_line_MHz": 0.214}}}, "structure": {"origin_choice": 2, "cell": {"a": 7.469, "c": 15.098}, "sites": [["Ce", "8b", 0, 0.25, 0.125], ["Ru", "32g", 0.1141, 0.1017, 0.4361], ["B", "32g", 0.144, 0.083, 0.2929]], "relaxed_in": "r²SCAN", "starting_structure": "a calculated one from the Materials Project"}, "ground_state": {"method": "r²SCAN", "program": "dft", "energy_above_hull_meV_per_atom": 0, "magnetic_order": "none"}, "notes_on_the_results": {"notes": ["In 10²¹ V/m², Vzz comes out as −5.4 (asymmetry 0.29) at Ce. That isn't given as a value, since the f shell may be partly filled, and this calculation can't be relied on for which of its orbitals are filled.", "By Löwdin's projections, B's p orbital along the axis of Vzz holds 0.82 electrons, and the two across it 0.85 each on average. These counts move charge from anions to cations, so they compare only between sites with like neighbours, and to about 0.03 electron. In our tests an imbalance of under 0.2 electron followed the gradient poorly.", "At Ru, a coarser mesh of k-points may change the gradient by up to a quarter, or by 0.04 × 10²¹ V/m² where it is small.", "Where the asymmetry is near 1, Vzz's sign and axis say little."]}, "run_times": {"this_property": ["r²SCAN single point with electric field gradients, 2 runs (36 atoms): 22 s (147 k-points) and 28 s (245 k-points) on 16 vCPUs (AMD EPYC).", "r²SCAN single point (36 atoms, 200 k-points): 38 s on 16 vCPUs (AMD EPYC).", "Together these used 23 vCPU-minutes."]}}